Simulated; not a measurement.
{"formula": "InSe3", "space_group": "P1", "property": "Seebeck coefficient against doping and temperature", "of": {"carriers": "holes"}, "method": {"name": "Boltzmann equation at a constant relaxation time, on r²SCAN's bands with spin–orbit coupling and without rVV10", "program": "The DFT code and BoltzTraP2 26.3.1", "known_error": "In our tests on 18 doped crystals with gaps under 1 eV in r²SCAN, it missed 76 measured coefficients by 24 μV/K in the median, and nine in ten by under 100."}, "notes": ["BoltzTraP2 interpolated the bands from 577 k-points that symmetry leaves distinct, and misses further points near the edges by about 1 meV.", "Each mass is that of one parabolic band with as many holes and the same conductivity or Seebeck coefficient. Those are of the holes alone, and count the undoped crystal's own among them.", "The values without an axis are for grains of all orientations side by side. In so low a symmetry the axes are the conductivity's principal ones, which are found anew at each doping and temperature.", "While one sign of carrier conducts, the coefficient depends on how the relaxation time changes with energy, and not on its length. The second set of values has scattering in proportion to the density of states, which in doped crystals missed measurements by more, nearly always falling short, and sometimes had the wrong sign.", "The highest power factor is sought among the dopings of 10¹⁷ to 10²¹ per cm³ that give the coefficient the carriers' own sign, and leave the Fermi level within 0.5 eV of the gap.", "Doping only moves the Fermi level in the static crystal's bands, which is crude at 10²¹ per cm³. Phonon drag and polarons are left out, and whether the crystal can be so doped or so heated isn't calculated."], "caution": "Some of these results are doubtful; see the notes after them.", "values": {"net_doping_per_cm3": [1e+18, 1e+19, 1e+20, 1e+21], "seebeck_coefficient_microvolt_per_K": {"300 K": [623, 426, 233, 67], "600 K": [697, 503, 306, 122], "900 K": [-40, 510, 348, 158]}, "seebeck_coefficient_with_scattering_by_density_of_states_microvolt_per_K": {"300 K": [568, 371, 185, 68], "600 K": [651, 474, 280, 116], "900 K": [-409, 394, 332, 153]}, "seebeck_coefficient_by_axis_microvolt_per_K": {"best conducting": {"300 K": [630, 433, 240, 71], "600 K": [695, 501, 303, 106], "900 K": [-33, 497, 328, 126]}, "second": {"300 K": [605, 407, 215, 47], "600 K": [720, 528, 338, 223], "900 K": [-81, 608, 444, 260]}, "third": {"300 K": [599, 401, 204, 40], "600 K": [677, 486, 287, 84], "900 K": [-26, 413, 306, 116]}}, "conductivity_over_relaxation_time_1e18_per_ohm_m_s": {"300 K": [0.015, 0.15, 1.5, 11], "600 K": [0.013, 0.13, 1.2, 11], "900 K": [0.037, 0.12, 1.1, 10]}, "conductivity_over_relaxation_time_by_axis_1e18_per_ohm_m_s": {"best conducting": {"300 K": [0.034, 0.34, 3.4, 29], "600 K": [0.029, 0.29, 2.9, 25], "900 K": [0.078, 0.26, 2.5, 22]}, "second": {"300 K": [0.0066, 0.066, 0.62, 3.6], "600 K": [0.005, 0.05, 0.49, 4.9], "900 K": [0.018, 0.063, 0.62, 7.5]}, "third": {"300 K": [0.005, 0.05, 0.46, 2.2], "600 K": [0.0035, 0.035, 0.33, 2.2], "900 K": [0.015, 0.03, 0.27, 1.9]}}, "undoped_seebeck_coefficient_microvolt_per_K": {"600 K": -470, "900 K": -326}, "undoped_seebeck_coefficient_with_scattering_by_density_of_states_microvolt_per_K": {"600 K": -738, "900 K": -496}, "undoped_seebeck_coefficient_by_axis_microvolt_per_K": {"best conducting": {"600 K": -468, "900 K": -332}, "second": {"600 K": -555, "900 K": -428}, "third": {"600 K": -354, "900 K": -149}}, "undoped_conductivity_over_relaxation_time_1e18_per_ohm_m_s": {"600 K": 0.0014, "900 K": 0.044}, "undoped_conductivity_over_relaxation_time_by_axis_1e18_per_ohm_m_s": {"best conducting": {"600 K": 0.0031, "900 K": 0.093}, "second": {"600 K": 0.00071, "900 K": 0.023}, "third": {"600 K": 0.00045, "900 K": 0.017}}, "undoped_carriers_of_each_sign_per_cm3": {"600 K": 2.5e+16, "900 K": 8.6e+17}, "fermi_level_below_the_valence_band_top_eV": {"300 K": [-0.12, -0.06, 0.0, 0.11], "600 K": [-0.31, -0.19, -0.06, 0.1], "900 K": [-0.47, -0.32, -0.14, 0.08]}, "conductivity_mass_in_electron_masses": {"300 K": [1.8, 1.8, 1.9, 2.5], "600 K": [2.2, 2.2, 2.3, 2.6], "900 K": [2.5, 2.5, 2.5, 2.7]}, "seebeck_mass_in_electron_masses": {"300 K": [2.7, 2.7, 2.7, 2.3], "600 K": [2.5, 2.5, 2.5, 2.3], "900 K": [2.3, 2.3, 2.3, 2.2]}, "highest_power_factor_over_relaxation_time_1e10_W_per_m_K2_s": {"300 K": 9.2, "600 K": 17, "900 K": 26}, "doping_at_that_power_factor_per_cm3": {"300 K": 3e+20, "600 K": 5e+20, "900 K": 9e+20}, "seebeck_coefficient_at_that_power_factor_microvolt_per_K": {"300 K": 161, "600 K": 171, "900 K": 167}, "gap_of_these_bands_eV": 0.91}, "structure": {"cell": {"a": 4.102, "b": 7.622, "c": 8.078, "alpha": 67.22, "beta": 84, "gamma": 81}, "sites": [["In", "1a", 0, 0, 0], ["In", "1a", 0.4339, 0.4613, 0.7293], ["Se", "1a", 0.2597, 0.8247, 0.5396], ["Se", "1a", 0.4144, 0.5359, 0.2465], ["Se", "1a", 0.4706, 0.2672, 0.5252], ["Se", "1a", 0.5559, 0.9015, 0.8641], ["Se", "1a", 0.9059, 0.3609, 0.9621], ["Se", "1a", 0.9793, 0.7258, 0.347]], "relaxed_in": "r²SCAN+rVV10", "starting_structure": "a calculated one from the Alexandria database"}, "ground_state": {"method": "r²SCAN+rVV10", "program": "dft", "energy_above_hull_meV_per_atom": 85, "magnetic_order": "none"}, "notes_on_the_results": {"notes": ["The undoped crystal's own electrons and holes change the coefficient by 10 μV/K or more up to 10¹⁹ per cm³ at 900 K, and the second set's often at heavier doping and lower temperature too. Those values, of which some even have their sign reversed, hang on the gap, and on giving electrons and holes the same relaxation time. r²SCAN usually makes a gap too narrow. HSE06 gives these bands a gap of 1.40 eV.", "The bands have a gap of 0.91 eV, against a gap of 0.92 eV without spin–orbit coupling.", "Within 0.3 eV of their top, the valence bands have maxima at a point near k = (0.03, −0.05, 0.29) (2 valleys, in one spin–orbit branch) and at a point near k = (0.03, −0.12, 0.35) (2 valleys, in one spin–orbit branch, 0.01 eV lower). Here k is in the reciprocal axes of the conventional cell. Valleys with a barrier of under 15 meV between them count as one. Where the coupling parts the spins, a valley that is named for a point may lie beside it.", "The undoped values hang on the gap, and the coefficient above all on the assumption that electrons and holes have the same relaxation time. At 600 K they hold only for a perfect crystal, since a real one's defects can outnumber so few carriers. At 300 K the gap is too wide for the sums to give them.", "The remaining notes are on the crystal's structure and ground state.", "Another structure of this formula, one from Alexandria in space group P1 too but with its atoms arranged differently, lies 22 meV per atom below the crystal.", "At its size, the gap in r²SCAN+rVV10 is typically 20 to 40% too narrow, by our tests, and can be under half the real one."]}, "run_times": {"this_property": ["r²SCAN single point (8 atoms, 48 k-points): 16 s on 4 vCPUs (AMD EPYC).", "r²SCAN single point (8 atoms, 180 k-points): 14 s on 16 vCPUs (AMD EPYC).", "r²SCAN single point with band energies (8 atoms, 96 k-points, bands at 298 k-points): 22 s on 16 vCPUs (AMD EPYC).", "r²SCAN single point with band energies (8 atoms, 96 k-points, bands at 22 k-points): 32 s on 4 vCPUs (AMD EPYC).", "r²SCAN+SOC single point with band energies, 3 runs (8 atoms, 96 k-points): from 47 s (bands at 91 k-points) to 1.8 min (bands at 294 k-points) on 16 vCPUs (AMD EPYC), summing to 4.0 min.", "BoltzTraP2, band interpolation and Boltzmann transport (8 atoms, 12 bands, 577 irreducible k-points): 11 s on 4 vCPUs (AMD EPYC).", "BoltzTraP2, band interpolation and search for valleys (8 atoms, 12 bands, 577 irreducible k-points): 7 s on 4 vCPUs (AMD EPYC).", "Together these used 78 vCPU-minutes."]}}